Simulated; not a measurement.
{"material": "amorphous C₅₄H₄₆ at 1.783 g/cm³", "family": "covalent amorphous films", "design": {"base": "C", "second": "H", "second_percent": 46, "third": null, "third_percent": 0, "fourth": null, "fourth_percent": 0, "packing": 76}, "nominal_atomic_percent": {"C": 54.0, "H": 46.0}, "method": "One cell of this glass, which learned potentials quenched from the melt and DFT then relaxed. One cell's values scatter about the glass's. Springs hindered gas molecules from forming while it was hot, and where there is Si they also hinder any O from bonding to C or H. The density is an input. So fast a quench leaves far more dangling bonds than a real film has, and the composition may really crystallise or unmix. VASP then calculated the cells in r²SCAN+rVV10 at one k-point, without spin. A cell counts as relaxed if no force is over 0.15 eV/Å. A learned potential proposes how the ions follow a strain or a field, and directions in which it slides are pinned. That can leave one cell's modulus a fifth too high. The moduli are Voigt's averages, an upper bound. Neighbours are counted within 0.4 Å of the sum of their covalent radii but not across four-membered rings, and their means are over the atoms other than hydrogen. The mean bond length averages each kind of bond's median, and leaves out bonds to hydrogen. The formation energy is from the elements' crystals and molecules, whose runs had their own cutoff and k-meshes, with no correction. The electrons' responses are plain r²SCAN's. The spectrum is of independent electrons on a finer mesh, with the empty bands raised by HSE06's shift. The index is at 633 nm, from ε∞ in a finite field, with that spectrum's dispersion. A defect's absorption can pull a cell's index below √ε∞.", "check_against_measurements": {"summary": "Against measurements on deposited films, at their measured densities, this method's mean error, and its root-mean-square error in a change, were: Young's modulus 15% high and 31% (9 cases, and 4 with no value); index 31% high and 76% (10 cases, and 7 with no value); dielectric constant κ 4% low and 23% (13 cases, and 1 with no value). Over amorphous materials of all sorts, they were 1% high and 2% for 50 bond lengths, and 1% high and 13% for 53 coordination numbers. The index did no better than predicting no change. No formation energy or thermal conductivity was compared.", "properties": {"Young's modulus": {"bar": "missed, with an error in a change of 31%, against a bar of 22% and 143% for predicting no change", "least_change_taken_as_resolved": "37%"}, "dielectric constant κ": {"bar": "missed, with an error in a change of 23%, against a bar of 15% and 40% for predicting no change", "least_change_taken_as_resolved": "27%"}, "mean bond length": {"bar": "missed, with an error in a change of 2.7% among films, against a bar of 2% and 22% for predicting no change", "least_change_taken_as_resolved": "4%"}, "mean coordination number": {"bar": "missed, with an error in a change of 13% (15% among films), against a bar of 10% and 69% for predicting no change", "least_change_taken_as_resolved": "17%"}}, "failed": {"refractive index": "an error in a change of 76%, against a bar of 3.5% and 18% for predicting no change"}}, "atoms_in_the_cell": {"C": 80, "H": 68}, "density_g_per_cm3": 1.783, "youngs_modulus_gpa": 99.153, "mean_coordination": 3.4, "mean_bond_length_angstrom": 1.445, "formation_energy_ev_per_atom": 0.069, "pressure_gpa": 8.97, "bulk_modulus_gpa": 93.42, "shear_modulus_gpa": 37.47, "failures": [], "structure_from_the_learned_potential": {"cubic_cell_side_angstrom": 9.86, "positions_angstrom": {"C": [[2.989, 1.17, 5.548], [7.46, 5.818, 9.742], [0.28, 1.793, 6.19], [6.53, 1.51, 3.598], [8.062, 7.674, 5.999], [4.855, 2.387, 8.194], [7.33, 9.541, 8.005], [2.376, 8.564, 4.002], [0.771, 8.96, 0.124], [4.604, 7.616, 4.561], [4.418, 8.786, 2.492], [7.851, 5.156, 1.17], [3.591, 2.979, 2.057], [1.274, 3.987, 6.515], [1.842, 6.888, 9.364], [1.826, 1.004, 4.559], [7.957, 1.749, 3.92], [5.945, 5.923, 5.269], [4.241, 3.98, 4.352], [0.164, 1.381, 0.544], [6.917, 8.187, 5.42], [3.999, 6.381, 4.309], [2.953, 6.303, 3.376], [2.429, 5.314, 1.247], [1.113, 7.993, 9.041], [0.165, 0.277, 9.568], [6.135, 5.915, 9.618], [0.469, 9.124, 5.722], [9.82, 0.369, 8.122], [0.65, 1.314, 1.825], [9.086, 8.69, 6.429], [5.443, 5.348, 0.945], [9.801, 4.691, 3.891], [5.854, 7.356, 5.093], [9.46, 3.654, 4.688], [4.777, 5.322, 4.717], [2.998, 3.035, 0.775], [1.204, 8.824, 1.437], [0.492, 3.123, 5.692], [6.518, 4.719, 1.837], [3.063, 1.786, 9.815], [1.787, 5.227, 6.106], [3.56, 4.016, 2.975], [7.998, 6.329, 6.461], [6.978, 5.462, 6.065], [2.006, 4.57, 8.818], [1.342, 3.702, 7.924], [1.541, 8.121, 5.313], [1.834, 9.83, 3.53], [4.071, 9.855, 8.545], [1.757, 7.602, 1.799], [2.248, 7.429, 3.078], [8.157, 2.541, 9.33], [8.947, 5.785, 3.4], [8.903, 5.869, 7.528], [2.918, 5.167, 2.556], [8.05, 3.105, 4.644], [0.673, 0.605, 5.471], [3.964, 8.771, 3.972], [1.193, 0.094, 2.322], [5.311, 6.484, 8.529], [7.424, 9.048, 1.192], [6.772, 4.132, 6.68], [9.642, 2.649, 9.717], [6.503, 3.164, 1.78], [7.325, 2.905, 5.964], [8.914, 5.965, 1.902], [2.102, 5.899, 8.374], [2.11, 6.222, 6.996], [2.42, 4.243, 0.322], [0.493, 2.717, 8.404], [4.372, 1.347, 9.165], [2.02, 6.593, 0.855], [8.718, 9.44, 7.493], [4.416, 1.823, 2.432], [2.424, 7.611, 6.495], [7.598, 8.609, 2.617], [5.835, 2.203, 2.697], [0.153, 1.697, 7.549], [8.554, 6.391, 8.925]], "H": [[9.375, 6.699, 3.824], [5.693, 4.018, 6.74], [7.979, 2.34, 6.615], [3.667, 9.215, 1.837], [5.985, 0.792, 4.2], [7.67, 3.503, 9.287], [7.239, 7.6, 2.782], [7.549, 2.879, 1.8], [0.707, 8.053, 8.055], [7.949, 5.733, 3.819], [5.008, 3.218, 4.385], [5.162, 1.208, 0.046], [9.458, 6.26, 9.507], [4.64, 7.783, 2.142], [0.015, 5.644, 1.51], [0.986, 7.247, 4.974], [4.729, 5.702, 8.034], [4.699, 4.623, 0.637], [6.847, 8.574, 8.101], [4.091, 2.641, 7.46], [4.893, 6.134, 1.461], [3.941, 9.101, 9.321], [6.138, 2.931, 0.781], [0.001, 3.507, 0.483], [0.989, 4.825, 3.694], [3.906, 1.553, 5.115], [5.885, 6.985, 7.758], [6.732, 0.253, 7.293], [8.836, 7.014, 1.653], [3.215, 0.241, 6.056], [4.826, 9.508, 7.845], [2.673, 1.881, 6.304], [4.002, 1.322, 3.297], [8.375, 4.238, 0.953], [5.322, 9.364, 2.406], [8.989, 4.787, 7.537], [7.519, 0.269, 1.126], [6.418, 5.083, 2.856], [1.832, 5.459, 5.066], [3.485, 3.692, 5.092], [8.344, 0.96, 4.562], [3.466, 7.59, 6.157], [2.351, 1.853, 8.999], [8.635, 8.673, 2.948], [0.871, 9.748, 7.73], [6.45, 8.766, 0.794], [6.853, 9.25, 5.247], [2.712, 0.962, 0.574], [8.419, 7.467, 8.836], [5.117, 3.307, 8.715], [7.029, 9.248, 3.269], [0.03, 6.25, 7.315], [2.428, 8.318, 7.31], [4.578, 7.18, 8.939], [4.411, 1.094, 1.642], [7.621, 1.914, 0.161], [5.736, 2.04, 7.665], [7.277, 0.189, 8.953], [8.051, 2.1, 8.354], [8.575, 1.74, 3.024], [0.717, 2.223, 2.406], [1.605, 1.987, 4.145], [7.114, 4.163, 7.706], [3.126, 0.063, 8.013], [4.26, 9.689, 4.447], [7.472, 3.804, 4.043], [8.168, 8.616, 0.536], [6.481, 2.248, 5.757]]}}, "structure_relaxed_by_dft": {"cubic_cell_side_angstrom": 9.86, "positions_angstrom": {"C": [[3.028, 1.128, 5.572], [7.446, 5.803, 9.744], [0.302, 1.804, 6.169], [6.518, 1.494, 3.597], [8.069, 7.685, 6.003], [4.871, 2.407, 8.204], [7.342, 9.574, 8.02], [2.363, 8.554, 3.998], [0.782, 8.959, 0.117], [4.604, 7.608, 4.542], [4.399, 8.774, 2.451], [7.842, 5.143, 1.177], [3.565, 2.96, 2.08], [1.269, 3.981, 6.505], [1.861, 6.885, 9.362], [1.862, 0.999, 4.579], [7.949, 1.748, 3.905], [5.957, 5.933, 5.282], [4.233, 3.966, 4.37], [0.171, 1.39, 0.543], [6.915, 8.194, 5.428], [4.002, 6.365, 4.298], [2.932, 6.287, 3.389], [2.419, 5.301, 1.255], [1.139, 8.001, 9.034], [0.192, 0.294, 9.562], [6.119, 5.912, 9.631], [0.483, 9.129, 5.738], [9.849, 0.393, 8.109], [0.661, 1.319, 1.835], [9.091, 8.7, 6.44], [5.43, 5.356, 0.968], [9.791, 4.699, 3.867], [5.856, 7.354, 5.116], [9.466, 3.649, 4.646], [4.775, 5.318, 4.718], [2.988, 3.02, 0.782], [1.191, 8.822, 1.443], [0.506, 3.121, 5.665], [6.505, 4.709, 1.848], [3.079, 1.769, 9.819], [1.783, 5.229, 6.09], [3.537, 3.995, 2.996], [8.013, 6.338, 6.467], [6.989, 5.469, 6.079], [2.031, 4.573, 8.813], [1.367, 3.7, 7.916], [1.546, 8.121, 5.318], [1.845, 9.825, 3.539], [4.107, 9.854, 8.547], [1.728, 7.583, 1.805], [2.223, 7.41, 3.086], [8.16, 2.558, 9.326], [8.927, 5.8, 3.392], [8.922, 5.891, 7.544], [2.895, 5.15, 2.566], [8.046, 3.107, 4.629], [0.68, 0.606, 5.46], [3.982, 8.756, 3.93], [1.196, 0.103, 2.318], [5.295, 6.504, 8.549], [7.401, 9.049, 1.193], [6.786, 4.13, 6.686], [9.646, 2.658, 9.72], [6.475, 3.151, 1.772], [7.311, 2.9, 5.946], [8.895, 5.977, 1.898], [2.12, 5.895, 8.371], [2.12, 6.213, 6.976], [2.422, 4.232, 0.326], [0.508, 2.734, 8.409], [4.4, 1.35, 9.17], [2.003, 6.584, 0.857], [8.733, 9.457, 7.504], [4.393, 1.797, 2.442], [2.44, 7.603, 6.483], [7.574, 8.604, 2.62], [5.816, 2.176, 2.69], [0.186, 1.718, 7.541], [8.538, 6.406, 8.932]], "H": [[9.367, 6.711, 3.824], [5.706, 4.029, 6.771], [7.94, 2.291, 6.592], [3.639, 9.222, 1.813], [5.98, 0.773, 4.208], [7.673, 3.525, 9.281], [7.192, 7.599, 2.79], [7.522, 2.853, 1.788], [0.747, 8.075, 8.043], [7.927, 5.749, 3.814], [4.999, 3.198, 4.398], [5.197, 1.212, 0.05], [9.441, 6.314, 9.526], [4.601, 7.77, 2.088], [0.001, 5.663, 1.506], [0.986, 7.247, 4.979], [4.739, 5.722, 8.015], [4.669, 4.64, 0.675], [6.845, 8.611, 8.115], [4.109, 2.658, 7.462], [4.904, 6.16, 1.489], [4.028, 9.091, 9.326], [6.092, 2.934, 0.772], [0.014, 3.516, 0.492], [0.978, 4.865, 3.674], [3.955, 1.518, 5.154], [5.874, 7.044, 7.802], [6.75, 0.299, 7.309], [8.804, 7.025, 1.637], [3.236, 0.18, 6.06], [4.844, 9.524, 7.815], [2.713, 1.828, 6.344], [3.984, 1.294, 3.309], [8.369, 4.221, 0.972], [5.313, 9.345, 2.363], [9.027, 4.809, 7.552], [7.486, 0.276, 1.133], [6.415, 5.057, 2.878], [1.805, 5.461, 5.046], [3.48, 3.684, 5.123], [8.347, 0.953, 4.542], [3.482, 7.581, 6.12], [2.376, 1.821, 8.994], [8.62, 8.64, 2.942], [0.891, 9.774, 7.695], [6.432, 8.757, 0.781], [6.839, 9.261, 5.26], [2.744, 0.932, 0.573], [8.368, 7.478, 8.837], [5.116, 3.331, 8.735], [7.026, 9.26, 3.28], [0.041, 6.303, 7.347], [2.471, 8.308, 7.303], [4.536, 7.17, 8.973], [4.379, 1.076, 1.645], [7.623, 1.923, 0.155], [5.764, 2.076, 7.68], [7.297, 0.215, 8.976], [8.063, 2.105, 8.349], [8.554, 1.746, 2.994], [0.723, 2.226, 2.427], [1.655, 1.983, 4.155], [7.152, 4.151, 7.706], [3.135, 0.037, 8.055], [4.29, 9.679, 4.398], [7.471, 3.814, 4.028], [8.159, 8.627, 0.539], [6.449, 2.264, 5.721]]}}, "run_times": ["melt and quenches on learned NEPs in LAMMPS, and an anneal on PET-MAD-S 1.6, 6 runs (147 to 148 atoms): 8,649 to 10,499 s each on 4 vCPUs (AMD EPYC).", "r²SCAN+rVV10 relaxation in VASP, 6 runs (147 to 148 atoms): 287 to 959 s each on 16 vCPUs (AMD EPYC, Intel Xeon).", "r²SCAN response to a field in VASP, 2 runs (148 atoms): 907 to 1,031 s each on 16 vCPUs (AMD EPYC).", "r²SCAN+rVV10 force constants in VASP, 2 runs (148 atoms): 446 to 688 s each on 16 vCPUs (AMD EPYC, Intel Xeon).", "r²SCAN+rVV10 elastic constants in VASP, 6 runs (147 to 148 atoms): 874 to 1,188 s each on 16 vCPUs (AMD EPYC, Intel Xeon).", "HSE06 levels in VASP, 4 runs (147 to 148 atoms): 65 to 433 s each on 16 vCPUs (AMD EPYC).", "r²SCAN optical spectrum in VASP, 4 runs (147 to 148 atoms): 304 to 501 s each on 16 vCPUs (AMD EPYC).", "r²SCAN response to a field in VASP, with no result, 2 runs: 53 to 3,083 s each on 16 vCPUs (AMD EPYC, Intel Xeon)."]}